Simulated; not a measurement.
{"material": "amorphous SiO₂/largely crystalline HfO₂ with an oxide layer of 75% V and 25% W", "family": "dipole layers between amorphous silica and largely crystalline hafnia", "design": {"dopant": "W", "codopant": "V", "share": 75}, "added_cations_1e14_per_cm2": {"V": 5.44, "W": 1.81}, "method": "Learned potentials made this structure. NEP89 quenched the two films, and PET-MAD relaxed them, and then, with every mass set to 25 u, melted the middle of the stack at 5000 K, held it at 3200 K for 4.5 ps, cooled it to 1400 K in 9 ps and then to 100 K, and relaxed it. r²SCAN at 500 eV (PAW, Γ point, dipole correction) then relaxed it for up to 12 steps, towards 0.12 eV/Å. Atoms tagged 0 stayed where the potentials put them, and those tagged 2 moved as one body. The undoped stacks' and crystalline oxides' values were calculated beforehand in the DFT code, with the same PAW files. A threshold shift is the vacuum step of a blank, which is the same stack with a layer of HfO₂, less this stack's.", "check_against_measurements": "This method missed its check: for six elements, differences between mean shifts were 0.32 V off, where 0.25 was allowed and predicting no change gives 0.44. That supports a large change's direction, and not its size. The other quantities are unchecked. No measured shift was compared for V. No measured shift was compared for W.", "limits": "There is no silicon channel, gate metal or fixed charge, and the layer was put at the interface by hand. The potentials have no explicit long-range electrostatics. PET-MAD's energies favour large dipoles more than r²SCAN's do, so it probably exaggerates differences between layers. The slab's free faces can set its gap. The melt's height is fixed by an assumed volume for each oxide, which the added thickness mostly repeats.", "note": "This is one small glass. Its step scatters from glass to glass by 0.6 to 1.2 V, depending on the layer, so only the mean of many is a prediction. A state's shares are as the DFT code divides it among the atoms, and another division would give other shares.", "zero_of_the_shifts": "The blank only adds HfO₂ to HfO₂, which should shift nothing, yet its vacuum step lies 0.26 ± 0.05 V from that of the stack with no layer, for an unknown cause. So the zero of these shifts is unsure by about that much, and those from the blank were mostly more negative than the measured ones. This layer's mean shift is negative from the blank and positive from the stack with no layer, so the calculation doesn't show which way it moves a threshold.", "threshold_shift_of_all_cells_V": {"mean": -0.19, "standard_error": 0.072, "cells": 119, "mean_from_the_stack_with_no_layer": 0.081}, "r2SCAN": {"vacuum_step_hafnia_less_silica_eV": -1.843, "slab_gap_eV": 1.945, "highest_filled_state_shares": {"O": 0.96, "Si": 0.0, "Hf": 0.01, "V": 0.02, "W": 0.01}, "lowest_empty_state_shares": {"O": 0.24, "Si": 0.0, "Hf": 0.03, "V": 0.73, "W": 0.0}, "threshold_shift_V": 0.272, "largest_force_left_eV_per_angstrom": 0.074, "dopants": {"V": {"effective_coordination_number": 3.72, "oxygen_bond_angstrom": 1.731, "share_of_its_oxygens_on_Si": 0.05, "share_of_its_oxygens_on_Hf": 0.59}, "W": {"effective_coordination_number": 4.39, "oxygen_bond_angstrom": 1.833, "share_of_its_oxygens_on_Si": 0.1, "share_of_its_oxygens_on_Hf": 0.6}}, "Si_O_Si_bridges": 47, "oxygens_on_one_Si": 2, "O_O_bonds": 0}, "structure_from_the_learned_potentials": {"cell_angstrom": [10.5, 10.5, 30.0], "elements": "O Si Si O O Si Si O O Si O O O O O O Si Si O O O O O Si O O O O O Si O O Si Si Si O O O O O Si O Si O O Si O Si O O O O O O Si Si Si O Si O Si O O O O O Si Si Si O O O O O O O Hf O O Hf Hf O Hf O Hf O O Hf O O O Hf O O Hf O Hf O O Hf O O O O Hf O O O Hf Hf O O O Hf O Hf O Hf O O O Hf O Hf O Hf O O O Hf O O Hf O O Hf O Hf O O O Hf O O O V O O O O O O W O O O O O O O V O O W O O V O V V O V O", "tags": "01110110100100100000110011110000010110001101001101000110001101001101100012212112121121211212222111121122221221122221211121122112121112212211212211111111111111111111111111111", "positions_angstrom": [[3.617, 1.126, 7.29], [0.284, 0.688, 11.471], [7.936, 0.614, 11.796], [7.99, 0.736, 10.162], [2.63, 7.328, 5.463], [6.959, 5.592, 11.439], [3.143, 1.386, 11.37], [6.095, 4.151, 5.7], [6.944, 6.894, 12.411], [1.507, 3.139, 6.086], [9.418, 0.23, 5.917], [2.003, 8.444, 9.812], [2.141, 4.634, 5.847], [0.182, 6.115, 5.909], [6.089, 2.813, 10.038], [10.441, 2.784, 5.753], [6.279, 2.517, 5.89], [1.749, 6.162, 6.239], [7.219, 9.412, 6.768], [8.988, 1.961, 7.84], [3.664, 10.395, 11.678], [9.436, 1.044, 12.315], [2.459, 2.173, 5.189], [8.832, 9.543, 6.869], [6.359, 4.255, 12.144], [4.744, 8.155, 11.095], [8.602, 7.928, 10.729], [2.371, 8.062, 12.296], [9.32, 8.074, 6.473], [2.61, 7.685, 8.558], [4.846, 8.746, 6.23], [6.202, 2.205, 7.489], [6.778, 5.261, 6.69], [8.08, 8.062, 12.299], [9.443, 6.507, 6.845], [0.03, 1.178, 9.933], [6.76, 1.615, 12.277], [1.699, 2.822, 7.68], [9.465, 6.393, 8.476], [7.808, 2.2, 5.438], [1.192, 8.186, 11.176], [5.963, 6.027, 10.242], [3.26, 8.761, 6.006], [0.327, 6.832, 10.855], [5.09, 1.649, 5.173], [9.194, 1.832, 6.215], [2.947, 1.607, 9.779], [3.793, 8.866, 12.17], [9.324, 9.931, 8.368], [3.866, 8.103, 19.061], [3.969, 6.852, 8.872], [2.619, 8.9, 7.484], [6.53, 4.688, 8.19], [0.388, 9.552, 11.523], [5.846, 2.79, 11.635], [3.077, 2.262, 8.317], [6.088, 8.315, 7.136], [6.265, 6.781, 6.646], [9.36, 6.605, 10.122], [1.628, 1.446, 12.004], [3.602, 1.123, 5.659], [4.259, 2.455, 11.921], [8.343, 5.433, 6.346], [1.749, 6.509, 7.846], [8.474, 5.383, 10.791], [3.113, 2.292, 17.065], [5.746, 3.326, 8.567], [9.186, 0.884, 9.068], [5.202, 7.354, 9.786], [5.972, 8.356, 8.768], [3.092, 10.142, 5.156], [4.138, 3.494, 8.417], [4.084, 9.698, 21.083], [0.261, 8.027, 22.82], [0.31, 9.778, 24.775], [0.771, 5.795, 18.671], [1.676, 9.776, 23.3], [1.381, 6.431, 21.181], [1.355, 9.812, 21.21], [6.924, 2.77, 23.319], [10.438, 8.014, 20.698], [5.513, 1.025, 22.83], [7.747, 2.959, 19.478], [6.722, 4.762, 19.85], [9.516, 4.521, 24.411], [0.807, 3.288, 18.708], [8.368, 9.774, 24.841], [0.293, 4.428, 20.459], [1.177, 0.757, 19.043], [8.036, 4.52, 23.032], [9.827, 2.416, 16.748], [6.924, 6.271, 23.318], [3.111, 9.775, 24.835], [8.37, 6.274, 24.84], [1.675, 2.776, 23.298], [6.698, 9.75, 21.112], [5.331, 8.143, 20.722], [9.039, 7.623, 13.566], [8.693, 7.642, 19.31], [6.928, 9.772, 23.314], [6.236, 8.616, 18.798], [4.027, 2.594, 21.017], [5.554, 2.77, 24.791], [5.509, 4.519, 22.832], [1.674, 6.277, 23.3], [2.79, 8.027, 23.016], [2.648, 4.528, 20.039], [8.039, 8.022, 23.027], [9.514, 8.023, 24.41], [4.923, 4.378, 20.764], [9.15, 1.331, 19.114], [5.51, 8.015, 22.832], [8.369, 2.77, 24.844], [9.517, 1.023, 24.409], [5.555, 6.268, 24.791], [2.536, 6.483, 19.459], [0.259, 4.525, 22.819], [5.285, 0.962, 20.718], [6.548, 2.678, 21.158], [3.737, 6.04, 17.666], [0.312, 2.776, 24.776], [2.633, 9.756, 19.613], [9.38, 2.925, 20.922], [4.258, 4.524, 24.413], [5.554, 9.772, 24.782], [2.632, 2.543, 19.408], [6.318, 6.276, 17.69], [2.793, 1.024, 23.014], [1.396, 2.589, 21.13], [4.258, 8.023, 24.413], [6.934, 6.755, 21.128], [6.676, 1.022, 19.207], [10.431, 1.127, 20.743], [2.789, 4.528, 23.017], [0.31, 6.274, 24.777], [7.894, 9.918, 19.164], [0.264, 1.03, 22.819], [4.259, 1.023, 24.411], [1.298, 8.218, 19.235], [1.04, 0.446, 16.401], [8.041, 1.022, 23.024], [0.102, 4.622, 17.209], [3.112, 2.775, 24.827], [3.112, 6.277, 24.832], [9.036, 10.264, 17.342], [8.132, 6.122, 19.959], [8.731, 4.964, 16.512], [9.053, 4.66, 19.103], [9.425, 6.089, 21.101], [2.074, 4.443, 16.368], [3.532, 9.946, 16.928], [0.083, 6.132, 15.663], [3.762, 4.273, 16.998], [3.806, 0.865, 19.25], [9.359, 9.786, 20.593], [5.132, 8.056, 16.139], [4.472, 8.864, 13.645], [7.108, 3.292, 17.556], [4.315, 6.321, 20.744], [4.427, 3.665, 18.614], [4.619, 9.603, 15.234], [5.052, 4.279, 15.818], [7.473, 3.026, 14.976], [8.852, 6.634, 15.239], [3.34, 0.551, 14.732], [5.938, 10.427, 15.307], [7.126, 4.134, 16.027], [7.264, 5.754, 14.908], [2.705, 0.778, 16.27], [10.164, 1.012, 17.54], [7.602, 9.616, 12.364], [5.258, 7.468, 17.713], [8.438, 7.846, 16.357]]}, "structure_after_r2SCAN": {"cell_angstrom": [10.5, 10.5, 30.0], "elements": "O Si Si O O Si Si O O Si O O O O O O Si Si O O O O O Si O O O O O Si O O Si Si Si O O O O O Si O Si O O Si O Si O O O O O O Si Si Si O Si O Si O O O O O Si Si Si O O O O O O O Hf O O Hf Hf O Hf O Hf O O Hf O O O Hf O O Hf O Hf O O Hf O O O O Hf O O O Hf Hf O O O Hf O Hf O Hf O O O Hf O Hf O Hf O O O Hf O O Hf O O Hf O Hf O O O Hf O O O V O O O O O O W O O O O O O O V O O W O O V O V V O V O", "tags": "01110110100100100000110011110000010110001101001101000110001101001101100012212112121121211212222111121122221221122221211121122112121112212211212211111111111111111111111111111", "positions_angstrom": [[3.617, 1.126, 7.29], [0.287, 0.725, 11.462], [7.936, 0.684, 11.769], [7.99, 0.794, 10.141], [2.63, 7.328, 5.463], [6.976, 5.64, 11.44], [3.134, 1.438, 11.364], [6.095, 4.151, 5.7], [7.005, 6.968, 12.382], [1.507, 3.139, 6.086], [9.418, 0.23, 5.917], [1.997, 8.442, 9.809], [2.141, 4.634, 5.847], [0.182, 6.115, 5.909], [6.095, 2.85, 10.046], [10.441, 2.784, 5.753], [6.279, 2.517, 5.89], [1.749, 6.162, 6.239], [7.219, 9.412, 6.768], [8.988, 1.961, 7.84], [3.652, 10.436, 11.611], [9.435, 1.082, 12.301], [2.459, 2.173, 5.189], [8.832, 9.543, 6.869], [6.352, 4.315, 12.15], [4.74, 8.168, 11.101], [8.594, 7.978, 10.615], [2.377, 8.118, 12.302], [9.32, 8.074, 6.473], [2.61, 7.685, 8.558], [4.846, 8.746, 6.23], [6.202, 2.205, 7.489], [6.778, 5.261, 6.69], [8.107, 8.15, 12.178], [9.443, 6.507, 6.845], [0.038, 1.191, 9.92], [6.768, 1.682, 12.27], [1.699, 2.822, 7.68], [9.465, 6.393, 8.476], [7.808, 2.2, 5.438], [1.194, 8.219, 11.181], [5.968, 6.053, 10.25], [3.26, 8.761, 6.006], [0.314, 6.868, 10.877], [5.09, 1.649, 5.173], [9.194, 1.832, 6.215], [2.928, 1.635, 9.78], [3.792, 8.929, 12.144], [9.324, 9.931, 8.368], [4.308, 8.617, 18.828], [3.969, 6.852, 8.872], [2.619, 8.9, 7.484], [6.53, 4.688, 8.19], [0.396, 9.591, 11.509], [5.841, 2.848, 11.635], [3.077, 2.262, 8.317], [6.088, 8.315, 7.136], [6.265, 6.781, 6.646], [9.371, 6.628, 10.102], [1.624, 1.485, 12.009], [3.602, 1.123, 5.659], [4.254, 2.505, 11.913], [8.343, 5.433, 6.346], [1.749, 6.509, 7.846], [8.487, 5.422, 10.799], [3.481, 2.797, 16.845], [5.746, 3.326, 8.567], [9.196, 0.89, 9.058], [5.196, 7.369, 9.787], [5.972, 8.356, 8.768], [3.092, 10.142, 5.156], [4.138, 3.494, 8.417], [4.516, 10.219, 20.848], [0.685, 8.56, 22.577], [0.734, 10.312, 24.532], [1.206, 6.314, 18.436], [2.1, 10.31, 23.057], [1.812, 6.955, 20.938], [1.789, 10.348, 20.971], [7.349, 3.303, 23.076], [10.86, 8.531, 20.46], [5.938, 1.558, 22.587], [8.184, 3.458, 19.235], [7.187, 5.25, 19.676], [9.94, 5.054, 24.168], [1.228, 3.808, 18.481], [8.793, 10.308, 24.597], [0.725, 4.961, 20.219], [1.605, 1.267, 18.808], [8.46, 5.053, 22.789], [10.308, 2.783, 16.491], [7.349, 6.804, 23.075], [3.536, 10.308, 24.591], [8.794, 6.807, 24.597], [2.1, 3.309, 23.054], [7.129, 10.277, 20.892], [5.768, 8.665, 20.494], [9.216, 7.798, 13.351], [9.128, 8.174, 19.073], [7.352, 10.305, 23.071], [6.652, 9.185, 18.58], [4.454, 3.124, 20.783], [5.979, 3.303, 24.548], [5.933, 5.053, 22.589], [2.099, 6.81, 23.057], [3.215, 8.56, 22.773], [3.075, 5.057, 19.791], [8.463, 8.555, 22.784], [9.939, 8.556, 24.167], [5.349, 4.9, 20.53], [9.59, 1.822, 18.869], [5.934, 8.549, 22.588], [8.793, 3.303, 24.601], [9.941, 1.557, 24.166], [5.98, 6.802, 24.548], [2.966, 7.003, 19.206], [0.683, 5.059, 22.576], [5.714, 1.491, 20.48], [6.974, 3.191, 20.919], [4.19, 6.552, 17.41], [0.736, 3.309, 24.533], [3.074, 10.272, 19.39], [9.811, 3.464, 20.653], [4.682, 5.057, 24.169], [5.978, 10.306, 24.538], [3.06, 3.072, 19.164], [6.788, 6.807, 17.647], [3.217, 1.558, 22.771], [1.822, 3.122, 20.892], [4.682, 8.556, 24.169], [7.376, 7.297, 20.867], [7.114, 1.543, 18.986], [10.868, 1.648, 20.501], [3.213, 5.062, 22.773], [0.735, 6.807, 24.534], [8.331, 10.436, 18.949], [0.688, 1.563, 22.575], [4.683, 1.556, 24.168], [1.733, 8.743, 19.011], [1.512, 0.81, 16.22], [8.466, 1.556, 22.781], [0.56, 5.118, 16.979], [3.536, 3.309, 24.584], [3.536, 6.81, 24.588], [9.473, 10.665, 17.159], [8.554, 6.635, 19.682], [9.239, 5.205, 16.087], [9.468, 5.213, 18.794], [9.849, 6.599, 20.84], [2.491, 4.955, 16.117], [4.06, 10.451, 16.723], [0.451, 6.721, 15.552], [4.177, 4.783, 16.756], [4.229, 1.389, 19.024], [9.799, 10.306, 20.382], [5.657, 8.523, 15.943], [4.476, 9.043, 13.616], [7.52, 3.756, 17.326], [4.746, 6.84, 20.51], [4.843, 4.166, 18.364], [4.958, 9.987, 15.018], [5.447, 4.663, 15.57], [7.788, 3.308, 14.7], [9.181, 6.99, 15.09], [3.719, 0.991, 14.52], [6.28, 10.782, 14.801], [7.532, 4.463, 15.732], [7.539, 6.102, 14.823], [3.151, 1.248, 16.067], [10.622, 1.415, 17.313], [7.584, 9.675, 12.284], [5.71, 7.985, 17.535], [8.71, 8.224, 16.155]]}, "run_times": ["melt and quench of 2 cells with the learned potential PET-MAD, 64 runs (173 atoms): 3,516 to 6,441 s each on 4 vCPUs (AMD EPYC).", "r²SCAN relaxation, 128 runs (173 atoms): 107 to 1,546 s each on 16 vCPUs (AMD EPYC, Intel Xeon).", "HSE06 single point, 4 runs (173 atoms): 647 to 3,188 s each on 16 vCPUs (AMD EPYC, Intel Xeon)."]}